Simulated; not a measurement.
{"material": "amorphous Hf₈₆Ti₁₄ oxide", "nominal_atomic_percent": {"Hf": 28.67, "O": 66.67, "Ti": 4.67}, "how_its_cells_were_made": "The learned potential PET-MAD-S 1.6 cooled 6 melts of about 100 atoms (starting temperature 4100 to 4400 K) at 90 to 97 K/ps, with its pressure corrected to DFT's, to 45% of their starting temperature, and then to 300 K in a few ps. VASP, in r²SCAN+rVV10 without spin, then relaxed each glass's atoms and volume at 0 K. Springs kept the hot anions from pairing. So fast a quench leaves more disorder than a real glass has, and the composition may really crystallise or unmix.", "cell": "Number 2 of 6. One cell's values scatter about the glass's.", "atoms_in_the_cell": {"Hf": 29, "O": 66, "Ti": 4}, "structure": {"method": "A learned potential's quench, last relaxed in r²SCAN+rVV10 by our DFT code.", "cubic_cell_side_angstrom": 10.521, "positions_angstrom": {"Hf": [[4.16, 6.12, 7.65], [2.52, 9.95, 5.15], [9.64, 9.64, 4.79], [2.37, 4.59, 2.09], [9.74, 8.45, 9.86], [2.34, 7.04, 10.4], [4.86, 9.7, 1.3], [2.75, 3.32, 9.24], [6.39, 9.55, 5.02], [4.4, 6.92, 3.1], [8.53, 0.15, 1.77], [4.7, 1.46, 3.59], [0.7, 0.9, 9.63], [0.63, 2.33, 6.49], [5.27, 2.51, 6.84], [5.64, 1.37, 9.92], [7.27, 7.31, 0.69], [7.73, 2.19, 4.74], [1.42, 9.26, 2.31], [1.31, 8.24, 7.61], [7.45, 7.47, 7.47], [7.3, 6.36, 4.33], [10.12, 3.49, 3.3], [8.42, 0.17, 7.92], [7.14, 4.08, 2.11], [10.05, 6.45, 1.86], [10.1, 4.91, 9.36], [4.51, 9.46, 7.82], [1.23, 6.64, 4.74]], "O": [[9.93, 5.88, 5.35], [8.3, 4.04, 9.39], [0.84, 0.6, 5.39], [9.33, 0.07, 10.12], [7.22, 1.42, 8.8], [3.27, 7.85, 8.73], [5.72, 7.67, 4.41], [3.15, 3.38, 0.73], [5.96, 5.77, 8.61], [10.28, 10.25, 3.03], [8.76, 2.04, 2.74], [5.78, 5.43, 3.19], [4.34, 4.44, 6.41], [7.85, 10.11, 3.62], [8.09, 8.17, 5.37], [1.16, 2.81, 2.25], [9.15, 6.48, 0.0], [2.54, 9.79, 7.2], [10.22, 1.19, 7.88], [8.95, 6.06, 7.89], [5.27, 10.06, 3.27], [8.05, 4.34, 4.06], [1.05, 5.42, 0.6], [7.23, 5.8, 6.21], [1.11, 0.42, 1.08], [7.16, 3.16, 6.43], [9.19, 4.43, 1.72], [6.28, 2.61, 3.27], [0.69, 7.97, 0.87], [6.77, 9.59, 7.19], [5.33, 7.66, 7.14], [3.82, 2.07, 5.37], [4.79, 0.95, 7.93], [3.57, 3.24, 3.22], [0.67, 6.89, 9.01], [2.35, 2.64, 7.42], [0.99, 9.45, 9.25], [3.07, 8.76, 1.1], [6.07, 1.12, 5.29], [4.43, 9.75, 5.69], [0.76, 8.56, 5.65], [0.68, 5.31, 3.14], [3.03, 5.34, 9.17], [7.56, 8.16, 9.42], [3.03, 5.61, 4.01], [0.74, 3.11, 9.69], [1.44, 3.7, 5.02], [9.43, 8.81, 7.79], [3.43, 6.18, 1.42], [6.41, 2.96, 0.53], [8.6, 0.5, 5.87], [2.7, 1.35, 9.96], [9.61, 2.92, 5.24], [10.31, 4.05, 7.46], [6.73, 0.22, 0.94], [0.15, 7.8, 3.36], [6.62, 5.42, 0.62], [5.01, 9.86, 9.81], [8.75, 8.68, 1.22], [5.01, 3.21, 8.88], [2.32, 6.68, 6.52], [2.66, 8.25, 3.85], [8.13, 6.64, 2.53], [4.34, 1.19, 1.45], [5.6, 7.85, 1.63], [2.66, 0.38, 3.22]], "Ti": [[8.92, 4.83, 6.44], [2.48, 1.66, 1.43], [3.2, 3.83, 4.97], [6.57, 4.32, 9.63]]}}, "density": {"method": "The volume that VASP's r²SCAN+rVV10 gave after the learned potential's quench.", "known_error": "It was 4% from the measured density (root mean square) in 45 oxide glasses and dense films.", "g_per_cm3": 9.16}, "thermal_conductivity": {"method": "Calculated by the harmonic theory of Allen and Feldman, in r²SCAN+rVV10 without spin, by our plane-wave PAW DFT code. That relaxed the cell's atoms again at its volume, to 0.003 eV/Å, and found its force constants by perturbation theory, at 500 eV and Γ. They were interpolated to 4×4×4 wavevectors, with the long-ranged forces of the Born charges. A mode's diffusivity sums its couplings to the others by the heat flux, and we gave that sum's delta function a Gaussian's standard deviation of 1.2 meV, which is four spacings of the lower half of the modes. The modes have Bose–Einstein statistics, and the structure is frozen at every temperature. Anharmonicity, the long free paths of sound waves, any electrons' heat and a film's interfaces are left out.", "known_error": "It usually reads low, and it failed its check on films. For about 55 bulk oxide glasses at room temperature, it gave a median 0.8 of the measured value, and 0.65 to 1.1 for eight in ten. About a quarter of those were measured as diffusivities, which we multiplied by our own heat capacities. For 19 oxide and nitride films the median was 0.8 too, but that range was 0.5 to 1.6, and it predicted the changes between one laboratory's films no better than assuming none. In–Zn and In–Ga–Zn oxides read 0.45 to 0.75, and no oxide of Hf or Zr could be checked. Other temperatures are nearly unchecked, and the cold values can be much lower still, as Si₃N₄'s was at 100 K.", "at_300_k_w_per_m_k": 0.877, "along_x_y_and_z_at_300_k_w_per_m_k": [0.832, 0.849, 0.948], "by_temperature_w_per_m_k": {"100 K": 0.413, "150 K": 0.58, "200 K": 0.71, "250 K": 0.807, "300 K": 0.877, "400 K": 0.964, "500 K": 1.01, "600 K": 1.04}}, "dielectric_response": {"method": "Perturbation theory in r²SCAN+rVV10 by our DFT code, on a shifted 2×2×2 mesh, with the ions' part from the harmonic modes at Γ. One soft mode can dominate that part in a cell.", "known_error": "These weren't themselves checked against measurements. In 356 oxide cells both constants were a median 2% above those of a method in VASP, whose static constant erred by about 25% against measured oxides. That one was 1.6 to 1.8 times too high for five of nine films with much La or Zr, and only 0.4 to 0.6 of the four highest measured constants, those of Nb₂O₅, SrTa₂O₆, LaLuO₃ and a bismuth borate.", "electronic_dielectric_constant": 4.66, "static_dielectric_constant": 24.9, "mean_born_charges_e": {"Hf": 5.15, "O": -2.55, "Ti": 4.67}}, "run_times": ["r²SCAN+rVV10 relaxation, perturbation theory with a field and Allen–Feldman sums in our DFT code (99 atoms): 784 s on 16 vCPUs (AMD EPYC)."]}